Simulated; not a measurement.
{"formula": "Y2Pd", "space_group": "Pnma", "property": "surface energy and work function", "of": {"face": "(1 0 0)", "terminations": ["half a plane of Y, with Y at 0.21 Å beneath it as cut", "half a plane of Y, with Y at 0.91 Å and Pd at 1.61 Å beneath it as cut"]}, "method": {"name": "r²SCAN on a slab", "program": "dft", "known_error": "In our r²SCAN tests, work functions were 0.2 eV too low on average and up to 0.7 (37 faces of 16 crystals), and five elements' mean surface energies within 21% of measurement; compounds' are untested."}, "notes": ["The surface stress is rough: in our test on one face of a metal, it went from 0.8 to 1.9 N/m with the mesh and the thickness.", "The cut leaves half of one plane on each side, and a face that ends in a whole plane can have very different values.", "The cut breaks 17.4 Y–Y (3.45 to 3.54 Å) and 12.8 Y–Pd (2.79 to 3.13 Å) bonds per nm², for the two new faces together.", "The slab's two sides differ, so its energy and stress are their means, and any pair of numbers is in the order of the terminations.", "The slab is bare and stoichiometric. A learned potential (PET-OMat) chose its cut and starting positions, from which r²SCAN relaxed it, with its middle held. A reconstruction may have been missed, and no other thickness was tried."], "caution": "The crystal's structure or ground state is in some doubt; see the notes after the results.", "values": {"mean_surface_energy_J_per_m2": 1.22, "work_function_eV": [2.75, 2.75], "mean_tensile_surface_stress_averaged_over_directions_N_per_m": 1.8, "outer_atoms_move_out_from_slab_middle_A": [{"Y": -0.21}, {"Y": -0.32}]}, "structure": {"cell": {"a": 7.106, "b": 4.921, "c": 8.758}, "sites": [["Y", "4c", 0.0147, 0.25, 0.1689], ["Y", "4c", 0.1428, 0.25, 0.5837], ["Pd", "4c", 0.2408, 0.25, 0.9079]], "relaxed_in": "r²SCAN", "starting_structure": "a calculated one from the Open Quantum Materials Database", "slab": {"atoms": 48, "thickness_A": 14.2, "surface_cell": {"a": 8.76, "b": 9.84, "gamma": 90.0}}}, "ground_state": {"method": "r²SCAN", "program": "dft", "energy_above_hull_meV_per_atom": 5, "magnetic_order": "none"}, "notes_on_the_results": {"notes": ["Another cut of this face gives 1.21 J/m², as the mean of its two sides.", "Another cut of this face gives 1.24 J/m².", "The remaining notes are on the crystal's structure and ground state.", "Learned potentials relaxed some other structures of this formula and put them higher, and DFT didn't calculate them, so one may still be lower."]}, "run_times": {"this_property": ["The learned potential PET-OMat, first guess at the structure, which DFT may not use (12 atoms): 9 s on 4 vCPUs (AMD EPYC).", "The learned potential PET-OMat, screening and relaxations of candidate slabs, 3 runs (at most 112 atoms): from 42 s (1 face) to 4.0 min (13 faces) on 16 vCPUs, summing to 5.4 min.", "r²SCAN relaxation in a fixed cell, 5 runs (cell with vacuum): from 27 s (24 atoms, 40 k-points, 5 steps) to 3.1 min (48 atoms, 20 k-points, 6 steps) on 16 vCPUs, summing to 6.2 min.", "r²SCAN single point, 9 runs: from 20 s (24 atoms, 77 k-points, cell with vacuum) to 2.1 min (48 atoms, 42 k-points, cell with vacuum) on 16 vCPUs, summing to 7.8 min.", "Together these used 5.2 vCPU-hours.", "These runs were for 5 cuts of its faces together."]}}